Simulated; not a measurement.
{"formula": "Ni2Ge", "space_group": "Pnma", "property": "Raman spectrum", "method": {"name": "harmonic modes at Γ, from force constants by perturbation theory in r²SCAN", "program": "The DFT code, with our own scripts for the modes and their symmetries", "known_error": "In our tests on 8 metals, half of 23 measured Raman lines were met within 2.1%, but three were 13 to 15% off."}, "notes": ["Only a few kinds of bond are examined in naming a mode's motion, so it may also stretch others.", "The lines' areas aren't calculated.", "The k-points can move a metal's low modes far: in our tests a denser mesh raised one by half in one metal, and made a large imaginary one real in another."], "caution": "Some of these results are doubtful; see the notes after them.", "values": {"lines_allowed_by_symmetry": 18, "strongest_line_cm-1": null, "strongest_line_percent_of_area": null, "strongest_line_efficiency_1e-9_per_cm_per_sr": null, "total_efficiency_1e-9_per_cm_per_sr": null, "lines": [{"frequency_cm-1": 87, "symmetry": "Ag", "kinetic_energy_and_motion": "Ni 68%, Ge 32%"}, {"frequency_cm-1": 108, "symmetry": "Ag", "kinetic_energy_and_motion": "Ge 56%, Ni 44%"}, {"frequency_cm-1": 125, "symmetry": "B1g", "kinetic_energy_and_motion": "Ni 55%, Ge 45%"}, {"frequency_cm-1": 130, "symmetry": "B3g", "kinetic_energy_and_motion": "Ni 60%, Ge 40%"}, {"frequency_cm-1": 133, "symmetry": "B2g", "kinetic_energy_and_motion": "Ni 55%, Ge 45%"}, {"frequency_cm-1": 148, "symmetry": "B1g", "kinetic_energy_and_motion": "Ni 87%"}, {"frequency_cm-1": 158, "symmetry": "Ag", "kinetic_energy_and_motion": "Ni 91%"}, {"frequency_cm-1": 159, "symmetry": "B2g", "kinetic_energy_and_motion": "Ni 90%"}, {"frequency_cm-1": 161, "symmetry": "B3g", "kinetic_energy_and_motion": "Ni 92%"}, {"frequency_cm-1": 179, "symmetry": "Ag", "kinetic_energy_and_motion": "Ni 75%, Ge 25%"}, {"frequency_cm-1": 190, "symmetry": "B2g", "kinetic_energy_and_motion": "Ni 87%"}, {"frequency_cm-1": 214, "symmetry": "B2g", "kinetic_energy_and_motion": "Ni 51%, Ge 49%"}, {"frequency_cm-1": 236, "symmetry": "B2g", "kinetic_energy_and_motion": "Ni 51%, Ge 49%; stretches Ni–Ge"}, {"frequency_cm-1": 236, "symmetry": "Ag", "kinetic_energy_and_motion": "Ni 71%, Ge 29%; stretches Ni–Ge"}, {"frequency_cm-1": 268, "symmetry": "B2g", "kinetic_energy_and_motion": "Ni 67%, Ge 33%; stretches Ni–Ge"}, {"frequency_cm-1": 276, "symmetry": "B3g", "kinetic_energy_and_motion": "Ge 52%, Ni 48%; stretches Ni–Ge"}, {"frequency_cm-1": 279, "symmetry": "Ag", "kinetic_energy_and_motion": "Ni 51%, Ge 49%; stretches Ni–Ge"}, {"frequency_cm-1": 294, "symmetry": "B1g", "kinetic_energy_and_motion": "Ni 58%, Ge 42%; stretches Ni–Ge"}], "optical_modes_by_where_symmetry_allows_them": {"Raman": "6Ag + 3B1g + 6B2g + 3B3g", "infrared": "5B1u + 2B2u + 5B3u", "neither Raman nor infrared": "3Au"}}, "structure": {"cell": {"a": 5.096, "b": 3.788, "c": 7.183}, "sites": [["Ni", "4c", 0.0437, 0.25, 0.2072], ["Ni", "4c", 0.171, 0.25, 0.5604], ["Ge", "4c", 0.2124, 0.25, 0.8867]], "relaxed_in": "r²SCAN", "starting_structure": "a calculated one from the Materials Project"}, "ground_state": {"method": "r²SCAN", "program": "dft", "energy_above_hull_meV_per_atom": 3, "magnetic_order": "none"}, "notes_on_the_results": {"notes": ["In r²SCAN the crystal has no gap, so any laser would be in resonance.", "A separate calculation of its harmonic spectrum, by frozen waves, found no imaginary mode at its own wavevectors."]}, "run_times": {"this_property": ["r²SCAN DFPT Γ-point phonons with their ground state (12 atoms, 630 k-points): 47 min on 16 vCPUs (AMD EPYC)."]}}